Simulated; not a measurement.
{"formula": "SrPbTe2", "space_group": "P4/mmm", "property": "band gap under pressure", "method": {"name": "r²SCAN+rVV10, from cells of slightly less and more volume with the shape and atoms relaxed, at 0 K", "program": "dft", "known_error": "In our tests of r²SCAN on nine mostly stiff crystals without moments, the gap's dE/d ln V was on average 1.0 eV from the measured one and its dE/dP 7 meV per GPa, though a soft crystal's error per GPa can be many times that."}, "notes": ["The remaining notes are on the crystal's structure and ground state.", "Without spin–orbit coupling, the gap in r²SCAN+rVV10 of a compound of Pb, Bi or Po can be far wider than the real one, as it is in PbTe and Bi₂Te₃.", "With spin–orbit coupling a gap in r²SCAN+rVV10 is usually too narrow, so it needn't be nearer the real one than the gap without."], "caution": "Some of these results are doubtful; see the notes after them.", "values": {"gap_slope_with_pressure_meV_per_GPa": -33.1, "gap_slope_with_log_volume_eV": 1.34, "least_direct_gap_slope_with_log_volume_eV": 1.34, "hydrostatic_bulk_modulus_GPa": 40.5}, "structure": {"cell": {"a": 4.653, "c": 6.588}, "sites": [["Sr", "1a", 0, 0, 0], ["Pb", "1d", 0.5, 0.5, 0.5], ["Te", "1b", 0, 0, 0.5], ["Te", "1c", 0.5, 0.5, 0]], "relaxed_in": "r²SCAN+rVV10", "starting_structure": "a calculated one from the Open Quantum Materials Database"}, "ground_state": {"method": "r²SCAN+rVV10", "program": "dft", "energy_above_hull_meV_per_atom": 8, "band_gap_eV": 1.4, "band_gap_with_spin_orbit_eV": 0.42, "magnetic_order": "none"}, "notes_on_the_results": {"notes": ["With 2% less and more volume (steps of 0.02 in ln V), and the shape and atoms relaxed, the pressure changes by +0.85 and −0.77 GPa, which is a bulk modulus of 40.5 GPa. Each 1% of volume changes a by 0.33% and c by 0.34%.", "The r²SCAN+rVV10 gap changes by −28 meV when squeezed and by +26 meV when stretched, so dE/d ln V is 1.34 eV and dE/dP is −33.1 meV per GPa.", "The gap stays direct, so the least direct gap has nearly the same slope.", "Spin–orbit coupling more than halves the gap in r²SCAN+rVV10, so these values, which leave it out, may be far off."]}, "run_times": {"this_property": ["r²SCAN+rVV10 relaxation in a fixed cell, 5 runs (4 atoms, 256 k-points, 1 step): 5 to 7 s each on 4 vCPUs (AMD EPYC), summing to 30 s.", "r²SCAN+rVV10 single point with band energies, 3 runs (4 atoms, 64 k-points): from 6 s (bands at 42 k-points) to 7 s (bands at 33 k-points) on 4 vCPUs (AMD EPYC), summing to 20 s.", "Together these used 3.3 vCPU-minutes."]}}